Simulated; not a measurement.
{"material": "amorphous SiO₂/largely crystalline HfO₂ with an oxide layer of Sm, at 3.6×10¹⁴ cations/cm²", "family": "thinner and thicker dipole layers between amorphous silica and largely crystalline hafnia", "design": {"dopant": "Sm", "codopant": null, "share": 50, "cations": 4}, "added_cations_1e14_per_cm2": {"Sm": 3.63}, "method": "Learned potentials made this structure. NEP89 quenched the two films, and PET-MAD relaxed them, and then, with every mass set to 25 u, melted the middle of the stack at 5000 K, held it at 3200 K for 4.5 ps, cooled it to 1400 K in 9 ps and then to 100 K, and relaxed it. r²SCAN in our DFT code at 500 eV (PAW, Γ point, dipole correction) then relaxed it for up to 12 steps, towards 0.12 eV/Å. Atoms tagged 0 stayed where the potentials put them, and those tagged 2 moved as one body. The undoped stacks' and crystalline oxides' values were calculated beforehand in our DFT code, with the same PAW files. A threshold shift is the vacuum step of a blank, which is the same stack with a layer of HfO₂, less this stack's. The learned potential is poor for open 4f shells, so it melted Y in place of Sm, and only the DFT relaxation tells the two apart. There Sm is trivalent, with its 4f electrons held in the core, so their levels are left out of the gap. The blank's layer has as many cations as this one. What HSE06 adds to the blank is taken from a blank with eight. No cell was tested for whether bonds still join the silica to the hafnia.", "check_against_measurements": "At this dose the method failed its check. With La, Al and Y, mean shifts from the blank were 0.165 V off, where predicting no shift gives 0.166, though the three came out in the measured order. From the stack with no layer, which wasn't the check's zero, they were 0.05 V off. The measured values were interpolated or scaled from other doses, and the other elements and quantities are unchecked at this one. No measured shift was compared for Sm.", "limits": "There is no silicon channel, gate metal or fixed charge, and the layer was put at the interface by hand. The potentials have no explicit long-range electrostatics. PET-MAD's energies favour large dipoles more than r²SCAN's do, so it probably exaggerates differences between layers. The slab's free faces can set its gap. The melt's height is fixed by an assumed volume for each oxide, which the added thickness mostly repeats.", "note": "This is one small glass. Its step scatters from glass to glass by 0.6 to 1.2 V, depending on the layer, so only the mean of many is a prediction. A state's shares are as our DFT code divides it among the atoms, and another division would give other shares.", "caution": "Some of these results are doubtful; see the notes after them.", "zero_of_the_shifts": "The blank only adds HfO₂ to HfO₂, which should shift nothing, yet its vacuum step lies 0.21 ± 0.05 V from that of the stack with no layer, for an unknown cause. So the zero of these shifts is unsure by about that much, and those from the blank were mostly more negative than the measured ones.", "threshold_shift_of_all_cells_V": {"mean": -0.344, "standard_error": 0.074, "cells": 128, "mean_from_the_stack_with_no_layer": -0.13}, "r2SCAN": {"vacuum_step_hafnia_less_silica_eV": -0.761, "slab_gap_eV": 4.419, "highest_filled_state_shares": {"O": 0.95, "Si": 0.01, "Hf": 0.03, "Sm": 0.01}, "lowest_empty_state_shares": {"O": 0.51, "Si": 0.06, "Hf": 0.25, "Sm": 0.17}, "threshold_shift_V": -0.749, "largest_force_left_eV_per_angstrom": 0.187, "dopants": {"Sm": {"effective_coordination_number": 5.8, "oxygen_bond_angstrom": 2.329, "share_of_its_oxygens_on_Si": 0.48, "share_of_its_oxygens_on_Hf": 0.76}}, "Si_O_Si_bridges": 42, "oxygens_on_one_Si": 12, "O_O_bonds": 0}, "structure_from_the_learned_potentials": {"cell_angstrom": [10.5, 10.5, 28.0], "elements": "O O O O O O Si O Si Si Si O O O O O Si Si Si O O O O O O Si Si Si O O O Si O O O O Si O O O O Si O O O O Si Si O O Si Si O O Si O O O O O Si Si Si Si O O O Si O O O Si O O Hf O O Hf O Hf O O O Hf O Hf O O O O Hf O Hf Hf Hf Hf O O O O O O Hf O O O Hf O Hf O O O O Hf O O Hf Hf O O O Hf O O Hf O Hf O O O Hf Hf O O O Hf Hf O O O O Hf O O Sm Sm O O O O Sm O Sm O", "tags": "1011100110110100010100100110001000010111100100001000111100111110010101012111221222212211122121112112112221111211222212122112211221112212211122211111111111", "positions_angstrom": [[7.872, 2.569, 10.073], [5.072, 6.774, 6.671], [4.951, 6.636, 10.318], [10.008, 3.158, 12.187], [2.295, 5.674, 12.583], [7.881, 7.636, 6.334], [1.552, 8.604, 6.676], [5.275, 9.341, 10.161], [4.633, 5.149, 9.717], [4.148, 9.952, 6.509], [6.625, 9.78, 11.012], [3.711, 4.11, 10.53], [2.979, 3.093, 6.578], [7.814, 4.505, 11.723], [3.766, 5.393, 8.401], [9.77, 1.144, 8.766], [4.413, 2.364, 6.81], [6.25, 0.18, 13.97], [8.202, 1.289, 9.17], [6.109, 4.466, 9.611], [1.189, 4.68, 8.16], [5.832, 3.13, 6.502], [1.163, 8.084, 12.194], [2.469, 7.542, 7.541], [9.342, 5.638, 5.613], [2.746, 4.431, 13.583], [4.043, 2.724, 11.325], [9.357, 4.074, 6.06], [6.7, 7.83, 8.526], [0.802, 9.751, 7.54], [1.177, 6.452, 10.151], [0.252, 5.694, 9.021], [4.373, 0.968, 5.962], [9.897, 6.681, 8.021], [2.63, 5.498, 6.078], [7.106, 8.192, 11.116], [3.447, 0.871, 8.963], [1.716, 0.009, 12.912], [0.771, 9.984, 10.258], [8.785, 4.762, 14.945], [10.19, 5.809, 12.23], [7.42, 2.819, 6.782], [1.883, 1.278, 8.78], [8.951, 6.6, 16.757], [0.444, 3.66, 5.972], [4.423, 2.023, 8.398], [1.805, 4.212, 6.703], [0.62, 0.262, 8.779], [6.193, 10.491, 12.366], [3.784, 10.035, 8.102], [9.432, 7.019, 6.481], [6.34, 7.835, 6.948], [4.973, 0.867, 14.646], [9.757, 4.759, 9.925], [5.956, 7.843, 9.978], [1.51, 3.855, 14.435], [8.34, 2.939, 5.374], [7.462, 1.465, 7.715], [4.376, 6.508, 16.921], [3.678, 1.298, 10.594], [8.248, 6.286, 15.231], [1.1, 6.502, 11.799], [6.855, 3.594, 10.773], [3.541, 6.37, 7.126], [8.438, 3.956, 7.458], [7.649, 0.052, 10.036], [2.795, 9.296, 5.804], [9.465, 4.527, 11.521], [5.598, 9.187, 6.384], [9.762, 10.032, 12.475], [0.24, 7.899, 5.937], [0.709, 9.653, 11.885], [7.743, 3.087, 20.608], [3.72, 4.896, 19.098], [2.748, 6.598, 18.265], [8.968, 8.323, 18.947], [7.742, 10.088, 20.609], [3.904, 1.333, 21.105], [6.422, 3.099, 15.768], [1.239, 6.582, 22.201], [7.786, 1.335, 22.566], [10.271, 6.584, 20.807], [10.27, 3.084, 20.809], [7.77, 6.491, 18.514], [2.534, 4.833, 22.577], [1.239, 3.082, 22.201], [0.672, 6.677, 18.159], [0.873, 2.659, 17.9], [10.038, 1.601, 15.21], [7.786, 4.834, 22.564], [6.493, 3.082, 22.195], [2.144, 8.399, 17.126], [9.156, 4.833, 21.093], [2.751, 3.252, 18.427], [5.126, 4.786, 16.143], [7.528, 3.124, 18.525], [0.093, 1.333, 22.621], [8.885, 1.338, 18.964], [3.034, 0.434, 16.529], [5.347, 1.332, 22.626], [6.613, 6.28, 15.536], [3.078, 2.988, 12.655], [1.239, 10.082, 22.201], [0.092, 4.834, 22.623], [2.493, 6.586, 20.619], [0.247, 8.982, 15.488], [8.24, 2.819, 15.03], [4.164, 3.168, 16.981], [4.916, 1.313, 16.606], [10.269, 10.082, 20.81], [0.707, 10.221, 18.173], [3.614, 1.338, 18.911], [5.017, 10.082, 20.814], [6.493, 6.581, 22.194], [2.534, 1.336, 22.578], [5.346, 8.331, 22.626], [5.509, 8.114, 16.071], [9.156, 1.333, 21.093], [2.1, 4.85, 17.272], [2.491, 3.087, 20.618], [7.744, 6.586, 20.608], [7.333, 9.97, 18.367], [6.628, 8.011, 17.993], [2.534, 8.335, 22.575], [3.906, 8.332, 21.104], [8.708, 10.072, 16.927], [10.5, 8.409, 17.391], [5.346, 4.832, 22.626], [7.785, 8.334, 22.563], [3.699, 8.356, 19.049], [2.735, 10.006, 18.382], [10.094, 1.231, 17.322], [0.092, 8.331, 22.623], [5.017, 3.082, 20.814], [4.065, 4.769, 14.463], [6.493, 10.081, 22.195], [9.157, 8.332, 21.093], [6.445, 1.476, 18.125], [9.019, 4.769, 18.954], [7.598, 1.087, 14.188], [5.018, 6.582, 20.812], [3.904, 4.832, 21.105], [2.491, 10.089, 20.619], [6.567, 4.851, 18.016], [2.352, 9.468, 14.951], [8.95, 9.533, 14.399], [5.663, 2.838, 11.623], [5.526, 9.926, 17.155], [8.83, 2.96, 16.969], [6.663, 9.273, 14.699], [0.854, 2.076, 13.376], [4.061, 8.346, 14.867], [10.497, 4.751, 17.142], [8.688, 7.414, 14.254]]}, "structure_after_r2SCAN": {"cell_angstrom": [10.5, 10.5, 28.0], "elements": "O O O O O O Si O Si Si Si O O O O O Si Si Si O O O O O O Si Si Si O O O Si O O O O Si O O O O Si O O O O Si Si O O Si Si O O Si O O O O O Si Si Si Si O O O Si O O O Si O O Hf O O Hf O Hf O O O Hf O Hf O O O O Hf O Hf Hf Hf Hf O O O O O O Hf O O O Hf O Hf O O O O Hf O O Hf Hf O O O Hf O O Hf O Hf O O O Hf Hf O O O Hf Hf O O O O Hf O O Sm Sm O O O O Sm O Sm O", "tags": "1011100110110100010100100110001000010111100100001000111100111110010101012111221222212211122121112112112221111211222212122112211221112212211122211111111111", "positions_angstrom": [[7.917, 2.566, 10.097], [5.072, 6.774, 6.671], [5.028, 6.559, 10.329], [9.652, 3.33, 12.474], [2.274, 5.716, 12.44], [7.881, 7.636, 6.334], [1.552, 8.604, 6.676], [5.248, 9.281, 10.139], [4.66, 5.114, 9.677], [4.148, 9.952, 6.509], [6.604, 9.772, 10.94], [3.726, 4.083, 10.476], [2.979, 3.093, 6.578], [7.716, 4.685, 11.56], [3.766, 5.393, 8.401], [9.77, 1.144, 8.766], [4.413, 2.364, 6.81], [6.409, 0.404, 13.786], [8.202, 1.289, 9.17], [6.097, 4.381, 9.468], [1.189, 4.68, 8.16], [5.832, 3.13, 6.502], [1.138, 8.143, 12.15], [2.469, 7.542, 7.541], [9.342, 5.638, 5.613], [2.767, 4.514, 13.471], [4.085, 2.724, 11.292], [9.357, 4.074, 6.06], [6.7, 7.83, 8.526], [0.802, 9.751, 7.54], [1.158, 6.524, 10.09], [0.252, 5.694, 9.021], [4.373, 0.968, 5.962], [9.897, 6.681, 8.021], [2.63, 5.498, 6.078], [7.129, 8.206, 11.091], [3.447, 0.871, 8.963], [2.061, 0.029, 12.54], [0.858, 9.851, 10.109], [9.095, 5.049, 14.629], [10.158, 5.918, 12.16], [7.42, 2.819, 6.782], [1.883, 1.278, 8.78], [9.203, 6.877, 16.366], [0.444, 3.66, 5.972], [4.423, 2.023, 8.398], [1.805, 4.212, 6.703], [0.62, 0.262, 8.779], [6.192, 10.591, 12.219], [3.784, 10.035, 8.102], [9.432, 7.019, 6.481], [6.34, 7.835, 6.948], [5.138, 1.102, 14.444], [9.832, 4.698, 9.965], [5.975, 7.805, 9.985], [1.499, 3.969, 14.302], [8.34, 2.939, 5.374], [7.462, 1.465, 7.715], [4.648, 6.657, 16.608], [3.706, 1.296, 10.579], [8.471, 6.532, 14.867], [1.08, 6.571, 11.727], [6.854, 3.615, 10.69], [3.541, 6.37, 7.126], [8.438, 3.956, 7.458], [7.638, 0.018, 9.952], [2.795, 9.296, 5.804], [9.364, 4.653, 11.54], [5.598, 9.187, 6.384], [10.08, 10.47, 12.264], [0.24, 7.899, 5.937], [0.898, 9.715, 11.726], [8.012, 3.207, 20.212], [3.994, 5.016, 18.719], [3.014, 6.701, 17.907], [9.26, 8.426, 18.591], [8.012, 10.208, 20.212], [4.173, 1.454, 20.709], [6.755, 3.604, 15.043], [1.508, 6.703, 21.804], [8.056, 1.456, 22.169], [10.54, 6.705, 20.41], [10.539, 3.204, 20.412], [8.05, 6.601, 18.117], [2.803, 4.953, 22.18], [1.508, 3.203, 21.805], [0.95, 6.736, 17.738], [1.154, 2.79, 17.467], [10.316, 1.548, 14.866], [8.055, 4.955, 22.167], [6.763, 3.202, 21.799], [2.409, 8.504, 16.791], [9.426, 4.954, 20.697], [3.024, 3.393, 18.025], [5.401, 4.928, 15.759], [7.86, 3.269, 18.108], [0.362, 1.453, 22.225], [9.159, 1.5, 18.583], [3.153, 0.575, 16.206], [5.616, 1.452, 22.23], [6.85, 6.502, 15.213], [3.112, 3.032, 12.597], [1.509, 10.202, 21.805], [0.361, 4.954, 22.226], [2.762, 6.707, 20.223], [0.476, 8.955, 15.143], [8.53, 3.079, 14.481], [4.543, 3.303, 16.664], [5.03, 1.37, 16.424], [10.538, 10.203, 20.414], [0.947, 10.327, 17.81], [3.907, 1.453, 18.495], [5.286, 10.203, 20.417], [6.762, 6.702, 21.798], [2.803, 1.456, 22.181], [5.615, 8.452, 22.23], [5.707, 8.241, 15.807], [9.426, 1.454, 20.697], [2.474, 4.964, 16.839], [2.761, 3.208, 20.222], [8.013, 6.707, 20.212], [7.573, 10.11, 18.022], [6.938, 8.163, 17.643], [2.803, 8.456, 22.179], [4.175, 8.453, 20.707], [8.958, 10.191, 16.602], [10.753, 8.484, 17.05], [5.615, 4.953, 22.23], [8.055, 8.455, 22.166], [3.955, 8.451, 18.683], [2.965, 10.094, 18.04], [10.366, 1.354, 16.958], [0.361, 8.452, 22.227], [5.286, 3.203, 20.417], [4.124, 4.908, 14.21], [6.763, 10.202, 21.799], [9.426, 8.453, 20.696], [6.76, 1.612, 17.639], [9.274, 4.885, 18.537], [7.763, 1.301, 13.857], [5.287, 6.702, 20.415], [4.173, 4.953, 20.708], [2.761, 10.209, 20.223], [6.853, 4.966, 17.598], [2.61, 9.532, 14.606], [9.137, 9.77, 14.194], [5.696, 2.862, 11.57], [5.585, 9.999, 17.001], [9.074, 3.049, 16.475], [6.845, 9.548, 14.571], [0.934, 2.028, 13.029], [4.359, 8.392, 14.469], [10.822, 4.849, 16.498], [8.796, 7.639, 13.819]]}, "notes_on_the_results": {"known_limit": "Where our DFT code holds a lanthanide's 4f shell in the core, it uses pslibrary's PAW files with an added f projector. That projector was set by agreement with VASP, so a repeat in VASP isn't wholly independent. "}, "run_times": ["melt and quench of 2 cells with the learned potential PET-MAD, 64 runs (154 atoms): 2,962 to 6,970 s each on 4 vCPUs (AMD EPYC).", "r²SCAN relaxation in our DFT code, 128 runs (154 atoms): 125 to 928 s each on 16 vCPUs (AMD EPYC, Intel Xeon).", "HSE06 single point in our DFT code, 4 runs (154 atoms): 391 to 704 s each on 16 vCPUs (AMD EPYC, Intel Xeon)."]}